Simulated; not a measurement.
{"formula": "ScMgZrZn", "space_group": "P4mm", "property": "a calculation that gave no result", "of": {"calculation": "magnetocrystalline anisotropy", "settings": {"functional": "r2SCAN", "self-consistent": false}}, "method": {"name": "magnetocrystalline anisotropy, for the crystal as relaxed in r²SCAN", "program": "dft"}, "caution": "The crystal's structure or ground state is in some doubt; see the notes after the results.", "structure": {"cell": {"a": 3.328, "c": 7.406}, "sites": [["Sc", "1a", 0, 0, 0], ["Mg", "1b", 0.5, 0.5, 0.2778], ["Zr", "1a", 0, 0, 0.5519], ["Zn", "1b", 0.5, 0.5, 0.7833]], "relaxed_in": "r²SCAN", "starting_structure": "a calculated one from the Alexandria database"}, "ground_state": {"method": "r²SCAN", "program": "dft", "energy_above_hull_meV_per_atom": 55, "magnetic_order": "ferromagnetic"}, "notes_on_the_results": {"notes": ["The anisotropy is not settled, since the spins' response to spin–orbit coupling could not be solved.", "The remaining notes are on the crystal's structure and ground state.", "DFT often gives a metal weak moments that the real one lacks, so this one's may not be real."]}, "run_times": {"this_calculation": ["r²SCAN single point with force-theorem magnetic anisotropy, stopped by an error (4 atoms, 486 k-points, spin-polarised): 18 s on 16 vCPUs (AMD EPYC)."]}}